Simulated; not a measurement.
{"formula": "MnAlCr4S8", "space_group": "F-43m", "property": "magnetic moments under pressure", "method": {"name": "r²SCAN, from cells of slightly less and more volume with the shape and atoms relaxed, at 0 K", "program": "dft", "known_error": "In our tests of r²SCAN on three strongly magnetic metals, the net moment's fall with pressure was within 12% of the measured one in two of them, but three times too small in YFe₂, and in 29 crystals whose d ln m/d ln V was 1 or more, another meta-GGA found no magnetic order in half, and typically differed by a factor of two in the rest."}, "notes": ["r²SCAN can give V, Cr or Mn moments that are too large, or that the real metal lacks, and may then make it far too soft. In one test, on ten metals in which a third or more of the atoms were of those elements and had at least 1 μB, three bulk moduli were 24 to 43% below the measured ones, and the rest within 18%.", "The remaining notes are on the crystal's structure and ground state.", "Without a U, r²SCAN can turn an insulating sulfide or selenide with moments into a metal, as r²SCAN did GaV₄S₈ in our tests, though most such metals had no gap in HSE06 either.", "r²SCAN can give a metal moments that are too large, or that the real one lacks, and can choose the wrong order."], "structure": {"cell": {"a": 10.049}, "sites": [["Mn", "4a", 0, 0, 0], ["Al", "4c", 0.25, 0.25, 0.25], ["Cr", "16e", 0.6279, 0.6279, 0.6279], ["S", "16e", 0.3822, 0.3822, 0.3822], ["S", "16e", 0.8648, 0.8648, 0.8648]], "relaxed_in": "r²SCAN", "starting_structure": "a guess, made by putting other elements into another crystal's structure, and relaxing or resizing it with learned potentials"}, "values": {"log_moment_slope_with_log_volume": 0.47, "hydrostatic_bulk_modulus_GPa": 89.3}, "ground_state": {"method": "r²SCAN", "program": "dft", "energy_above_hull_meV_per_atom": 18, "magnetic_order": "ferrimagnetic"}, "notes_on_the_results": {"notes": ["With 2% less and more volume (steps of 0.02 in ln V), and the shape and atoms relaxed, in the same magnetic order, the pressure changes by +1.86 and −1.72 GPa, which is a bulk modulus of 89.3 GPa.", "The integral of the spin density's size, which is 1.30 μB per atom, changes by −0.97% when squeezed and by +0.92% when stretched, so d ln m/d ln V is 0.47. The net moment changes by −0.011 and +0.003 μB per formula unit.", "The remaining notes are on the crystal's structure and ground state.", "The ground state's Fermi level lies about 0.4 eV above a gap of about 1.1 eV, with 1 electron between them for every 14 atoms."]}, "run_times": {"this_property": ["r²SCAN relaxation in a fixed cell, 3 runs (14 atoms, 7×7×7 k-mesh, spin-polarised): from 16 s (2 steps) to 23 s (3 steps) on 16 vCPUs (AMD EPYC), summing to 58 s."]}}